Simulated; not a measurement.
{"property": "hyperfine couplings of a paramagnetic defect, as ESR and ENDOR would see them", "host": "zinc-blende GaAs", "formula": "GaAs", "defect": "As on a site of Ga next to O on a site of As", "symbol": "As_Ga–O_As", "charge": 0, "spin_S": "1/2", "method": "Every coupling is calculated by DFT, and not measured, in the plane-wave PAW program VASP 6.6.1 (a patched build), with the tensors as in Szász, Hornos, Marsman and Gali (Phys. Rev. B 88, 075202). Each is under its method's name: the screened hybrid HSE06; DD-PBE0, an unscreened hybrid with a share of 1/ε∞ = 0.086 of exact exchange (with ε∞ from r²SCAN in our DFT code); the meta-GGA r²SCAN; or the GGA PBEsol. With less exact exchange a trapped carrier tends to spread further. The cell has 216 sites, on r²SCAN's lattice from our DFT code, with one mean-value k-point, a cutoff of 400 eV and the PAW files As_GW, Ga_GW and O. The starting structure and the spin came from an earlier search over sites, shapes and spins, in r²SCAN and HSE06 in our DFT code. HSE06 relaxed it at that spin, aiming at forces under 0.05 eV/Å. Each method was then made self-consistent at that one structure and spin, from HSE06's orbitals. To show the one k-point's error, which is probably smaller in the hybrids, PBEsol was also run on a 2×2×2 Monkhorst–Pack mesh. The contact term includes VASP's perturbative term for the core's polarisation at O, which VASP finds with a GGA's potential in every method. It leaves out the frozen core's polarisation at As and Ga. No quadrupole coupling is given for Ga, as the field gradient there depends too much on the PAW file or on spin–orbit coupling. The calculation is scalar-relativistic, with no spin–orbit coupling, and so has no g shift and no orbital term. It has no vibrations either. Nuclear spins, moments and abundances are from EasySpin's table, after Stone (IAEA INDC(NDS)-0658 and 0650).", "lab_check": "For nuclei other than transition-metal guests' own, the method passed its check against 73 measured couplings of 45 centres: HSE06's median error in a coupling's size was 7%, with 65 within 30%. DD-PBE0's was 7%, r²SCAN's 10% and PBEsol's 19%. HSE06's median error in 16 measured quadrupole couplings' sizes was 8%, and 58 of 71 centres had the point group of their source's model. Signs weren't checked, and many of the measured values were read from abstracts or from others' tables. Another 8 measured centres have no finished calculation.", "known_error": "In tests in HSE06 on a few centres, the largest coupling of the atom with the most spin changed by up to 7% in a cell twice as large (5 centres, in SiC, AlN, Si₃N₄ and HfO₂), by up to 3% with a higher cutoff and finer grids (9 centres), and by under 1% when relaxed further (10). In the first two of those tests, weaker couplings changed by up to 11% and 6%. All of those were at the Γ point. For five more centres in smaller cells of InGaZnO₄, In₂O₃ and ZnO, three of them at a mean-value point, the higher cutoff and finer grids changed none by over 4%. In narrower gaps the spin reaches further, and the errors are larger: for Se⁺ in Si, in PBEsol, 512 sites on a mesh changed the nearest Si's coupling by about 20%, and a weaker one by over a factor of two. Each PAW file was tested on a few small radicals or free ions, against all-electron X2C in PySCF in the same functional, with the coupling's operator by our own code. Each isotope below has VASP's error in a for the worst test with s-like spin, and for the worst with pure p or d spin, whose a comes from polarisation alone, where there was such a test. Those errors are percentages of the all-electron HSE06 value, and a positive one lies on the side away from zero. With p or d spin, much of r²SCAN's and PBEsol's difference from HSE06 in a is this error in the core's treatment, so b and the atoms' spins compare the functionals more fairly. The field gradients weren't tested in that way. Quadrupole couplings of B, Zn, Ga, Ge and In may be somewhat off. Searching 61 defects again, with three times the random moves, found a lower state at 7 of their 183 stable charges (4%).", "definitions": "Couplings are for H = S·A·I, with the state's whole spin S, and include the sign of the isotope's magnetic moment. The isotropic part a is the contact term. The axial part b is half of the dipolar principal value of largest size, so an axial tensor has a + 2b along its axis and a − b across it. At g = 2, 28.0 MHz splits a line by 1 mT. Vzz is the electric field gradient's principal value of largest size, and η is |Vxx − Vyy|/|Vzz|. In the methods other than HSE06, b and Vzz are from the principal values whose axes lie nearest to HSE06's. An atom's spin is the net spin, in electrons, of all the space that is nearer to it than to any other atom, so a vacancy's is shared among its neighbours. The parts by angular momentum are those within its PAW sphere, which misses much of a diffuse orbital and can take in some of a neighbour's. Places are in Å from the defect's middle. They and the axes are in the Cartesian frame of the primitive cell below. A small v is a vacancy.", "notes": ["In the search this charge was never the lowest, at any Fermi level in the gap, so it would be seen only out of equilibrium, as after light or irradiation.", "In HSE06 28% of the net spin lies on the half of the cell's atoms that are furthest from the defect and from its main spins, so the cell is too small for this state, and its couplings would be quite different in a real crystal.", "In PBEsol on the mesh a level is partly filled, or a filled one lies above an empty one, so there the state isn't a gapped ground state at this spin."], "structure_in_HSE06": {"in_words": "One As lies on a 4-fold site of Ga, with 3 As at 2.49 Å and 1 O at 3.11 Å. One O lies 0.73 Å from a 4-fold site of As, with 3 Ga at 1.98 Å. Those two atoms are 3.11 Å apart.", "atoms_as_element_x_y_z_spin": ["As 0.90 -0.90 0.90 0.07", "O -0.90 0.90 -0.90 0.04", "Ga -1.79 -0.63 -1.79 0.06", "Ga 0.63 1.79 -1.79 0.06", "Ga -1.79 1.79 0.63 0.06", "As 2.40 0.40 2.40 0.03", "As 2.40 -2.40 -0.40 0.03", "As -0.40 -2.40 2.40 0.03"]}, "spin_on_all_atoms_by_element": {"HSE06": {"As": 0.45, "Ga": 0.51, "O": 0.04}, "DD-PBE0": {"As": 0.46, "Ga": 0.51, "O": 0.04}, "r²SCAN": {"As": 0.47, "Ga": 0.5, "O": 0.04}, "PBEsol": {"As": 0.46, "Ga": 0.5, "O": 0.04}, "PBEsol on the mesh": {"As": 0.48, "Ga": 0.48, "O": 0.04}}, "isotopes": {"⁷⁵As": {"I": "3/2", "γ/2π_MHz/T": 7.315, "Q_barn": 0.314, "natural_abundance_percent": 100.0, "tests_on_radicals": {"with s-like spin": {"all_electron_a_in_HSE06_MHz": 1127, "VASP's_error_percent": {"HSE06": 2, "r²SCAN": -3, "PBEsol": 3}}, "with pure p spin": {"all_electron_a_in_HSE06_MHz": -25.0, "VASP's_error_percent": {"HSE06": 43, "r²SCAN": 218, "PBEsol": -30}}, "VASP's_error_in_b_in_HSE06_percent": 1}}, "¹⁷O": {"I": "5/2", "γ/2π_MHz/T": -5.774, "Q_barn": -0.0256, "natural_abundance_percent": 0.038, "tests_on_radicals": {"with s-like spin": {"all_electron_a_in_HSE06_MHz": -275, "VASP's_error_percent": {"HSE06": 3, "r²SCAN": 15, "PBEsol": 6}}, "with pure p spin": {"all_electron_a_in_HSE06_MHz": -58.8, "VASP's_error_percent": {"HSE06": 5, "r²SCAN": 69, "PBEsol": 19}}, "VASP's_error_in_b_in_HSE06_percent": 2}}, "⁶⁹Ga": {"I": "3/2", "γ/2π_MHz/T": 10.248, "Q_barn": 0.171, "natural_abundance_percent": 60.108, "tests_on_radicals": {"with s-like spin": {"all_electron_a_in_HSE06_MHz": 1783, "VASP's_error_percent": {"HSE06": 1, "r²SCAN": -4, "PBEsol": 1}}, "with pure p spin": {"all_electron_a_in_HSE06_MHz": -310, "VASP's_error_percent": {"HSE06": 6, "r²SCAN": 39, "PBEsol": 2}}, "VASP's_error_in_b_in_HSE06_percent": 3}}}, "about_the_shells": "No symmetry was imposed on the runs. The approximate point group has those of the crystal's operations that keep the nearby atoms within 0.07 Å (0.2 Å in a flexible network, if its bonds match), and the main spins and their couplings within 15%, in HSE06 or on a mesh if one was run. Spins and tensors are averaged over it, since the supercell and its k-point often have less symmetry than the defect. Where they split like nuclei by more than that, the group found is too low. A shell is the nuclei of one element that lie about as far from the defect's middle and whose principal values match within about 5% of the largest, by symmetry or by chance. Its values are their mean, and its place, neighbours and axis are those of one of them. Only the defect's own atoms, those with the most spin and the most strongly coupled are given, and none that lies nearly as close to the defect's image in the next cell. The values are for one frozen structure, whose spin can be gathered on fewer atoms than ESR finds. A real centre that hops or tunnels between like distortions shows their average, and one on another of the host's sites may differ.", "approximate_point_group": "C3v", "shells": [{"nucleus": "⁷⁵As", "count": 1, "role": "the defect's own and the one with the most spin in HSE06", "place_Å": "0.90 -0.90 0.90", "neighbours": "3 As at 2.49 Å", "spin_on_each_atom": {"HSE06": 0.072, "DD-PBE0": 0.065, "r²SCAN": 0.076, "PBEsol": 0.061, "PBEsol on the mesh": 0.049}, "spin_in_its_sphere_in_HSE06": {"s": 0.028, "p": 0.018, "d": 0.001}, "isotropic_a_MHz": {"HSE06": 691, "DD-PBE0": 553, "r²SCAN": 623, "PBEsol": 479, "PBEsol on the mesh": 505}, "axial_b_MHz": {"HSE06": 17.7, "DD-PBE0": 15.3, "r²SCAN": 20.8, "PBEsol": 13.5}, "principal_values_in_HSE06_MHz": [727, 674, 674], "axis_of_b_in_HSE06": "0.58 -0.58 0.58", "quadrupole_coupling_eQVzz/h_MHz": {"HSE06": -138, "DD-PBE0": -124, "r²SCAN": -134, "PBEsol": -113, "PBEsol on the mesh": -111}, "η_in_HSE06": 0.0}, {"nucleus": "¹⁷O", "count": 1, "role": "the defect's own", "place_Å": "-0.90 0.90 -0.90", "from_the_nearest_atom_with_the_most_spin_Å": 3.11, "neighbours": "3 Ga at 1.98 Å", "spin_on_each_atom": {"HSE06": 0.04, "DD-PBE0": 0.039, "r²SCAN": 0.039, "PBEsol": 0.039, "PBEsol on the mesh": 0.041}, "spin_in_its_sphere_in_HSE06": {"s": 0.018, "p": -0.005}, "isotropic_a_MHz": {"HSE06": -177, "DD-PBE0": -158, "r²SCAN": -160, "PBEsol": -141, "PBEsol on the mesh": -161}, "core's_part_of_a_in_HSE06_MHz": -4.9, "axial_b_MHz": {"HSE06": -1.86, "DD-PBE0": -1.57, "r²SCAN": -1.68, "PBEsol": -1.4, "PBEsol on the mesh": -0.99}, "principal_values_in_HSE06_MHz": [-180, -175, -175], "axis_of_b_in_HSE06": "0.58 -0.58 0.58", "quadrupole_coupling_eQVzz/h_MHz": {"HSE06": 8.13, "DD-PBE0": 7.78, "r²SCAN": 7.89, "PBEsol": 7.45, "PBEsol on the mesh": 7.43}, "η_in_HSE06": 0.0}, {"nucleus": "⁶⁹Ga", "count": 3, "place_Å": "-1.79 -0.63 -1.79", "from_the_nearest_atom_with_the_most_spin_Å": 3.82, "neighbours": "1 O at 1.98 Å and 3 As at 2.45 to 2.51 Å", "spin_on_each_atom": {"HSE06": 0.057, "DD-PBE0": 0.051, "r²SCAN": 0.052, "PBEsol": 0.046, "PBEsol on the mesh": 0.052}, "spin_in_its_sphere_in_HSE06": {"s": 0.026, "p": 0.017, "d": 0.001}, "isotropic_a_MHz": {"HSE06": 430, "DD-PBE0": 397, "r²SCAN": 421, "PBEsol": 341, "PBEsol on the mesh": 393}, "axial_b_MHz": {"HSE06": 6.29, "DD-PBE0": 5.81, "r²SCAN": 5.76, "PBEsol": 5.29, "PBEsol on the mesh": 5.88}, "principal_values_in_HSE06_MHz": [443, 424, 424], "axis_of_b_in_HSE06": "0.66 0.36 0.66"}, {"nucleus": "⁷⁵As", "count": 3, "place_Å": "2.40 -2.40 -0.40", "from_the_nearest_atom_with_the_most_spin_Å": 2.49, "neighbours": "3 Ga at 2.45 to 2.48 Å and 1 As at 2.49 Å", "spin_on_each_atom": {"HSE06": 0.034, "DD-PBE0": 0.028, "r²SCAN": 0.032, "PBEsol": 0.025, "PBEsol on the mesh": 0.028}, "spin_in_its_sphere_in_HSE06": {"s": 0.005, "p": 0.011, "d": 0.001}, "isotropic_a_MHz": {"HSE06": 124, "DD-PBE0": 111, "r²SCAN": 123, "PBEsol": 104, "PBEsol on the mesh": 72.5}, "axial_b_MHz": {"HSE06": 7.31, "DD-PBE0": 6.09, "r²SCAN": 6.84, "PBEsol": 5.33, "PBEsol on the mesh": 7.35}, "principal_values_in_HSE06_MHz": [138, 117, 116], "axis_of_b_in_HSE06": "-0.57 0.57 0.59", "quadrupole_coupling_eQVzz/h_MHz": {"HSE06": 107, "DD-PBE0": 102, "r²SCAN": 104, "PBEsol": 96.9, "PBEsol on the mesh": 97.1}, "η_in_HSE06": 0.05}, {"nucleus": "⁶⁹Ga", "count": 6, "place_Å": "-4.66 -3.71 -1.88", "from_the_nearest_atom_with_the_most_spin_Å": 6.82, "neighbours": "4 As at 2.45 to 2.49 Å", "spin_on_each_atom": {"HSE06": 0.014, "DD-PBE0": 0.014, "r²SCAN": 0.014, "PBEsol": 0.013, "PBEsol on the mesh": 0.013}, "spin_in_its_sphere_in_HSE06": {"s": 0.007, "p": 0.004, "d": 0.001}, "isotropic_a_MHz": {"HSE06": 118, "DD-PBE0": 115, "r²SCAN": 116, "PBEsol": 105, "PBEsol on the mesh": 110}, "axial_b_MHz": {"HSE06": 1.96, "DD-PBE0": 1.79, "r²SCAN": 2.04, "PBEsol": 1.58, "PBEsol on the mesh": 1.55}, "principal_values_in_HSE06_MHz": [122, 117, 116], "axis_of_b_in_HSE06": "0.43 0.11 0.90"}, {"nucleus": "⁷⁵As", "count": 6, "place_Å": "2.24 3.21 -0.49", "from_the_nearest_atom_with_the_most_spin_Å": 4.54, "neighbours": "4 Ga at 2.45 to 2.51 Å", "spin_on_each_atom": {"HSE06": 0.014, "DD-PBE0": 0.014, "r²SCAN": 0.014, "PBEsol": 0.013, "PBEsol on the mesh": 0.015}, "spin_in_its_sphere_in_HSE06": {"s": 0.003, "p": 0.002, "d": 0.001}, "isotropic_a_MHz": {"HSE06": 74.8, "DD-PBE0": 70.1, "r²SCAN": 69.1, "PBEsol": 61.4, "PBEsol on the mesh": 54.8}, "axial_b_MHz": {"HSE06": 2.85, "DD-PBE0": 2.66, "r²SCAN": 2.82, "PBEsol": 2.26, "PBEsol on the mesh": 2.63}, "principal_values_in_HSE06_MHz": [80.5, 73.7, 70.3], "axis_of_b_in_HSE06": "0.49 0.26 0.83", "quadrupole_coupling_eQVzz/h_MHz": {"HSE06": -27.4, "DD-PBE0": -28.0, "r²SCAN": -28.1, "PBEsol": -28.3, "PBEsol on the mesh": -22.8}, "η_in_HSE06": 0.78}, {"nucleus": "⁷⁵As", "count": 6, "place_Å": "5.16 6.11 -0.48", "from_the_nearest_atom_with_the_most_spin_Å": 8.31, "neighbours": "4 Ga at 2.45 to 2.48 Å", "spin_on_each_atom": {"HSE06": 0.009, "DD-PBE0": 0.01, "r²SCAN": 0.01, "PBEsol": 0.01, "PBEsol on the mesh": 0.01}, "spin_in_its_sphere_in_HSE06": {"s": 0.003, "p": 0.002}, "isotropic_a_MHz": {"HSE06": 61.2, "DD-PBE0": 60.9, "r²SCAN": 60.2, "PBEsol": 59.0, "PBEsol on the mesh": 51.9}, "axial_b_MHz": {"HSE06": 2.45, "DD-PBE0": 2.45, "r²SCAN": 2.57, "PBEsol": 2.3, "PBEsol on the mesh": 1.79}, "principal_values_in_HSE06_MHz": [66.1, 59.4, 58.0], "axis_of_b_in_HSE06": "0.60 -0.08 0.80", "quadrupole_coupling_eQVzz/h_MHz": {"HSE06": 10.1, "DD-PBE0": 9.96, "r²SCAN": 10.4, "PBEsol": 9.75, "PBEsol on the mesh": 10.3}, "η_in_HSE06": 0.92}, {"nucleus": "⁶⁹Ga", "count": 3, "caution": "Some of these results are doubtful; see the notes after them.", "place_Å": "-7.56 7.56 0.94", "from_the_nearest_atom_with_the_most_spin_Å": 11.96, "neighbours": "4 As at 2.45 to 2.46 Å", "spin_on_each_atom": {"HSE06": 0.006, "DD-PBE0": 0.006, "r²SCAN": 0.006, "PBEsol": 0.007, "PBEsol on the mesh": 0.005}, "spin_in_its_sphere_in_HSE06": {"s": 0.004, "p": 0.002}, "isotropic_a_MHz": {"HSE06": 56.9, "DD-PBE0": 60.3, "r²SCAN": 60.2, "PBEsol": 62.9, "PBEsol on the mesh": 31.8}, "axial_b_MHz": {"HSE06": 0.54, "DD-PBE0": 0.52, "r²SCAN": 0.58, "PBEsol": 0.53, "PBEsol on the mesh": 0.25}, "principal_values_in_HSE06_MHz": [58.0, 56.5, 56.2], "axis_of_b_in_HSE06": "0.07 -0.07 0.99", "notes_on_the_results": {"caution": ["Between the one k-point and the mesh, PBEsol differs by over a third in this shell's largest hyperfine coupling, so every method is rough there."]}}], "agreement_between_methods": {"about": "Each is against HSE06. The overlap is 1 − Σ|s − s′|/Σ(|s| + |s′|) over all atoms, and is 1 where their spins are the same. The counts and the mean are over the shells above that have a principal value of 5 MHz or more in HSE06, and the mean is of the changes' sizes, in the principal value whose axis lies nearest to that of HSE06's largest.", "DD-PBE0": {"overlap_of_the_atoms'_spins": 0.95, "shells_with_the_same_sign_of_a": "8 of 8", "same_strongest_shell": true, "mean_change_in_the_largest_principal_value_percent": 8}, "r²SCAN": {"overlap_of_the_atoms'_spins": 0.97, "shells_with_the_same_sign_of_a": "8 of 8", "same_strongest_shell": true, "mean_change_in_the_largest_principal_value_percent": 5}, "PBEsol": {"overlap_of_the_atoms'_spins": 0.91, "shells_with_the_same_sign_of_a": "8 of 8", "same_strongest_shell": true, "mean_change_in_the_largest_principal_value_percent": 16}}, "host_crystal": {"space_group": "F-43m", "primitive_cell_Å": ["2.8340 -2.8341 0.0000", "-2.8340 0.0000 -2.8340", "2.8340 2.8341 0.0000"], "supercell_matrix": [[3, 6, 3], [3, 0, 3], [3, 0, -3]], "nearest_image_Å": 17}, "run_times": ["a rough start in PBEsol or PBEsol+U, an HSE06 relaxation, and the couplings in HSE06 and then in the three other methods, and in PBEsol on a mesh, in VASP (216 atoms): 11,722 s on 32 vCPUs (AMD EPYC)."]}